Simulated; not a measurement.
{"film": "Ru", "face": "Ru(10-11)", "precursor": "Ru(acac)3", "co_reactants": ["N2H4"], "abbreviations": {"Hacac": "acetylacetone (enol), C5H8O2", "acac": "acetylacetonate, C5H7O2"}, "about": "A calculated cycle of thermal atomic layer deposition (ALD), in growth on one face of the film itself, so it says nothing of nucleation on another material. Its values are calculated, and use a measurement only where they say so. The precursor and the process may never have been tried, and volatility wasn't calculated. * marks an adsorbed species, (g) a gas and (s) a solid. Formulas show which atoms are joined, and no multiple bonds.", "caveat": "In rev-vdW-DF2's tests of this slab with Cl, CO and an adatom, a finer k-mesh than the energies' moved an energy of adsorption by up to 0.02 eV (1.0%), a wider cell (where the site was the same) by 0.008 eV (0.4%), and more held layers by 0.09 eV (4.8%), where the percentages are of those energies' mean size.", "series": ["Thermal ALD on Ru(10-11) with N2H4, in which the metal's precursor changes", "Thermal ALD on Ru(10-11) from Ru(acac)3, in which the co-reactant changes", "Thermal ALD from Ru(acac)3 and N2H4, in which the film or its face changes"], "conditions": "Ru(acac)3 at 10 Pa for 2 s, then N2H4 at 100 Pa for 10 s, each followed by 5 s in vacuum.", "method": {"slab": "The slab was cut from the crystal at rev-vdW-DF2's lattice (a = 2.711, c = 4.276 Å), and is 6.5 Å thick, with its lowest 50% of atoms held. In rev-vdW-DF2 its surface energy is 10% above that of the lowest face that was tried, (0001).", "dft": "Plane-wave PAW DFT in our DFT code. Each adsorbed fragment and each step was calculated alone on a slab about 11 to 14 Å wide. Learned potentials proposed poses and paths, and rev-vdW-DF2 gave the structures and the adsorbates' harmonic vibrations. r²SCAN+rVV10, optB88-vdW and RPBE are single points on those. optB88-vdW is close kin to rev-vdW-DF2, so their agreement shows little. RPBE has no dispersion, and can leave a molecule unbound on those structures, which acts as a false barrier to its landing, so its kinetics means little for bulky precursors.", "network": "The steps were listed by rule: the loss of each ligand, the scissions of small fragments, chosen transfers of H and of ligands, and the ways to volatile products. A step outside that list may be faster. A metal complex or silane that any of our cycles doses is taken only in the pose in which it lands, even where a step makes it on the face. Some have a form that is lower by 0.2 to about 2 eV, so such a step can be far too slow. A larger ligand breaks down only by the one or two routes that a rough search with the learned potential PET-MAD found easiest, and takes H in one order. That choice matters: for one Ru precursor, adding other cycles' carbon fragments cut the growth 7 to 600 times, and the precursor's own deposition thousands of times.", "rates": "Harmonic transition-state theory, on the adsorbates' own modes less a saddle's lowest, with those under 50 cm⁻¹ raised to that, and ideal gases with their full entropy. There's no tunnelling, and equivalent paths count once. Diffusion and a molecule's landing in its adsorbed state are assumed to have no barrier. An atom joins or leaves a solid, with no barrier, as a bare adatom. On a flat face a lone one usually lies well above the solid, so the last ligand may leave more easily at a real step or island. A metal atom can also do so with one of the face's O, as at a kink, and in a further run with one halogen. Either can give etching, which may or may not be real. Where DFT's layers of a compound film's own elements, or of Al or Zn, gather into islands, atoms also pass straight between those and the solids, which can speed etching as well as growth, though a step's values are a lone adatom's. Other atoms first have to leave theirs.", "simulation": "Our own mean-field rate equations, with 15 sites a nm² and nothing fitted to measurements, ran from the clean face for up to 100 cycles. Residues can go on building up for thousands, so even a growth that isn't marked as still changing may later fall, or stop. By-products never return, one with a metal, Si or B but no C or H leaves no faster than its vapour pressure in that functional allows (where it isn't also a reactant, and the calculated solids and 100 Pa of O2 can make it up; RPBE's is often many powers of ten above the others', and can give false etching), and the face keeps its structure. In a cycle, residues stay on top and block the face, and a solid that their chemical potentials favour is only noted. The precursor was also run by itself, on the steps that all its cycles on this face share, and once more with its metal's carbides, nitrides, oxides and phosphides free to grow and one atomic layer of the film within reach. Any carbon of its own can also become graphite, with no barrier, in a third such run, and in no other. In those three its own O, and its N except on a nitride, are crowded as its other fragments are. No other solid has a surface of its own, so the model can miss the growth of an oxide that ends a real window. The cycles ended sooner only where they repeated exactly, or were very slow to integrate. Any others are marked as still changing if their deposit varied by over 5% plus 0.005 atoms a nm² in the last 30, unless they swing. A swing's mean can depend on the time steps. Bare foreign adatoms that are under 1e-20 a site name no solid, unless the face also holds islands of them, or bare carbon chains.", "crowding": "A fragment's binding weakens as in DFT's layers of it, or of one with the same two or more atoms other than H, and steeply beyond the densest, which a small cell can make too sharp for a large ligand. Any other, and NH3, is raised by the layer's spreading pressure times its van der Waals footprint, and if it's volatile by at most its binding. Any attraction in DFT's layers is left out, unless single atoms gather into islands. A gas with a calculated vapour pressure counts as volatile above 1e-4 Pa, a sharp switch that can itself start or stop the growth. Only this cycle's own layers lend their curves, so another cycle on this face may crowd the same fragment differently. A molecule that may lie on top of the layer takes almost no room, so one that evaporates slowly can pile up past a layer. A metal complex's saddle is raised as its reactants are, and any other by the mean of its two sides. There are no hydrogen bonds between unlike species, so NH3 and H2O are hindered too much. In 5678 of our rev-vdW-DF2 calculations of a fragment or a saddle in a layer of another, made after this rule was chosen, the mean rise was 0.52 eV, and 0.80 eV by this rule, whose mean error was 0.50 eV (77% of the rises' mean size). 40% of those layers were of O, CO, Cl or F, and 75% on pure metals. A full layer can jam, since a step's products need their whole size in it, which can give a false lack of growth. Growth can be very sensitive to those sizes: making one residue 7% smaller cut one cycle's a hundredfold, and giving fragments that differ only in H their own sizes, in place of one, moved some onsets by over 200 K, in several functionals alike. The model also assumes that H crowds only H, that bare metal atoms crowd only each other, that a co-reactant's own O, N, halogen, Si, B, Al or Zn species crowd only each other (but for O beside a halide or oxide precursor), and that all the rest crowd each other. In DFT's layers those groups do crowd each other. The assumption stands in for a real layer's defects and for reactions on top of it, so the groups' amounts can add up to more than a real face holds. One further run has a single group. Where a layer was calculated in two cells, and its lone fragment binds more strongly in the wider one than in the narrower, that gain is left out, as is any smaller repulsion."}, "checks_against_measurements": ["This model missed our pass mark against published processes (70% of each outcome right, and temperatures within 50 K, better than guessing their median and 75% in order). So did an earlier version, whose cases guided its changes. It ran at its own doses, on flat faces, and is fitted to no case, but wasn't built blind to any. Growth counted, self-limited or not, at any temperature that the paper tried, unless one foreign solid stayed favoured. The figures are rev-vdW-DF2's. Its new cases are too few for a pass. Of 6 processes that grew the metal, it grew it in 3, but all of those are just old cases with one more dose. In 6 that grew an oxide or a nitride, it grew no metal, but nothing else either. For 7 precursors, its temperatures of decomposition were a mean 219 K from the published ones (42% of the absolute temperature; +162 K with its sign), or 120 K (23%; +40 K) if their carbon can become graphite, against 85 K for guessing their median. Many of the published ones are only upper bounds, and one is disputed. On the old cases, which are no test of the changes, it grew the metal in 19 of the 24 that did (RPBE in 4, and rev-vdW-DF2 in 2 if every adsorbate crowds every other), and wrongly in 3 of the 11 that didn't. It was off by 78 K (16%; +58 K) in 18 lowest reported temperatures of growth, against 47 K for guessing, and by 267 K (50%; +255 K) in 8 of decomposition, or 126 K (24%; +37 K) with graphite, against 86 K. Temperatures outside 50 to 650 °C count as those ends, and without graphite 9 of the 15 precursors didn't decompose below 650 °C. Most of the processes that grew the metal burn the ligands of Ru, Rh or Ir, and none confirms the model's growth from a chloride, or of a silicide or an aluminide.", "The model also missed our pass mark on published processes for Co, Cu, Ni, Pt, W and four nitrides, with no silicide or aluminide among them. They were listed beforehand, but the model was then changed after runs on closely related cycles, and a few weren't calculated. In rev-vdW-DF2 it grew the metal in 13 of 15 that did (7 if every adsorbate crowds every other, and 4 in RPBE), though two of those were only a Cu precursor's own decomposition. The count stayed at 13 until more of nitrogen's steps were added, which made it 14, but that came after these results had been seen, so the gain is no test. It grew the metal in just 2 of 12 more that had been set aside as poorer tests. It grew a conducting nitride in 2 of 10 that did, and only from 450 °C. Of 28 that gave an oxide, another nitride or nothing, it wrongly grew the conductor in 11 (4 with that crowding), and nothing in 14. With O₂ or O₃ as the only co-reactant, all 12 processes of Co, Cu, Ni and W really gave oxides, but it gave the metal in 7. It was off by a mean 122 K (23% of the absolute temperature; +89 K with its sign) in 11 lowest reported temperatures of growth, most of all on the nitrides, against 79 K for guessing their median. In 11 temperatures of decomposition, many only bounds and none on Cu or Ni, it was off by 264 K (51%; +264 K), or 135 K (26%; +84 K) with graphite, against 66 K. Those figures count as 650 °C the 2 that didn't grow below that, and the 7 that didn't decompose (1 with graphite).", "Against the tabulated enthalpies of 26 whole reactions of 12 precursors (halides, carbonyls and RuO₄), for each molecule of precursor, the mean absolute error was 1.57 eV (47% of the mean size) in rev-vdW-DF2, 1.59 (47%) in r²SCAN+rVV10, 1.94 (57%) in optB88-vdW and 1.76 (52%) in RPBE. Every one was too far uphill in every method, so the methods' spread doesn't show this error. VASP repeated three of them in all but RPBE, and was a further 0.05 to 0.36 eV uphill (2% to 13% of the error). In rev-vdW-DF2, 93 differences between them of over 0.3 eV (5.1 on average) were 15% off, and 95% had the right sign. So rev-vdW-DF2 missed our pass mark (0.5 eV and 15%). For 3 that burn two precursors' ligands, the mean absolute error was 5.53 eV (8.9% of the mean size) in rev-vdW-DF2, 4.46 (7.1%) in r²SCAN+rVV10, 5.67 (9.1%) in optB88-vdW and 4.88 (7.8%) in RPBE. So rev-vdW-DF2 missed our pass mark (the same).", "Against 15 barriers of small molecules on Ru, Rh, Ir and NiAl, derived from measurements (three are those of functionals that match molecular beams, one of them RPBE), the mean absolute error was 0.41 eV (46% of the mean size) in rev-vdW-DF2, 0.50 (55%) in r²SCAN+rVV10, 0.35 (39%) in optB88-vdW and 0.16 (18%) in RPBE. On average rev-vdW-DF2 put the 7 from the gas 0.56 eV (77%) too low, the 5 splittings on the surface 0.29 eV (31%) too low and the 3 recombinations 0.28 eV (22%) too high. In rev-vdW-DF2, 29 differences between them of over 0.2 eV (0.87 on average) were 58% off, and 86% had the right sign. So rev-vdW-DF2 missed our pass mark (0.2 eV and 25%, with differences under 50% off and 85% right in sign). RPBE met it. Trends between faces are barely tested. No measured case had a halogen, a precursor or a large ligand, or was on Mo or a silicide.", "Against 9 binding energies of H, O and small molecules on Ru, Rh and Ir, derived from measurements, the mean absolute error was 0.33 eV (29% of the mean size) in rev-vdW-DF2, 0.49 (43%) in r²SCAN+rVV10, 0.33 (29%) in optB88-vdW and 0.29 (25%) in RPBE. In rev-vdW-DF2, all of them were too strong. RPBE's error is mostly that of NH₃ and two alkanes, which it binds too weakly or not at all. In rev-vdW-DF2, 7 differences between them of over 0.2 eV (0.61 on average) were 25% off, and 100% had the right sign. So rev-vdW-DF2 missed our pass mark (0.2 eV and 25%, with differences under 50% off and 85% right in sign). Trends between faces are barely tested. No measured case had a halogen, a precursor or a large ligand, or was on Mo or a compound."], "this_network": {"fragments": 76, "steps": {"with a saddle": 111, "with no saddle on their lowest proposed path": 2, "with an estimated top": 2}, "layers": 17}, "how_steps_are_given": "Each functional's list is the reaction energy and the barrier (electronic, in eV), and log10 of the rate constant per second at 200, 300 and 400 °C. All are for the bare face, and count from reactants that lie apart, so crowding changes them. A rate is the constant times each reactant's coverage, and a landing's is for one site at its dose's pressure. The bonds and the prefactor are rev-vdW-DF2's, and the prefactor goes with the electronic barrier at 300 °C. The lists of fastest steps rank only scissions, chosen transfers and desorption, and not additions or most other reverse steps, which may be faster.", "cycle": {"simulation": "rev-vdW-DF2's at 375 °C", "outcome": "self-limited growth", "its last cycle's balance for each Ru atom, to two figures, without traces but with side reactions, which an endless supply of gas can make huge": "Ru(acac)3(g) + 17000 N2H4(g) → Ru(s) + 9 HCN(g) + 6 CO(g) + 33000 H2(g) + 17000 N2(g)", "route": "One closed route along that cycle's net flows, for one unit of Ru. Others run beside it, so its net reaction needn't be the balance.", "net": {"reaction": "Ru(acac)3(g) + 9/2 N2H4(g) → Ru(s) + 9 HCN(g) + 6 CO(g) + 15 H2(g)", "electronic energy, and free energy at 200, 300 and 400 °C with each gas at 1 bar, in eV": {"rev-vdW-DF2": [19.81, -1.02, -4.47, -7.95], "r²SCAN+rVV10": [22.55, 1.73, -1.72, -5.2], "optB88-vdW": [18.77, -2.06, -5.51, -8.98], "RPBE": [16.09, -4.74, -8.19, -11.67]}, "agreement": "The functionals agree on the sign at 300 °C, where they differ by up to 6.47 eV, or 130% of its mean size.", "by_other_methods": {"about": "Enthalpy at 298 K, partly from measurement. The gases and the solid's free atoms are in each method, in Gaussians, with rev-vdW-DF2's vibrations. The atoms condense by their elements' measured enthalpies of sublimation (CRC Handbook, 2000), and a compound forms from its elements in rev-vdW-DF2. It has no spin–orbit coupling, whose lowering of a heavy atom would put deposition further downhill. No rate or simulation uses it. Against the tabulated enthalpies of 12 reductions of gaseous halides and oxides by H₂, the mean absolute error was 0.46 eV (20% of the mean size) in ωB97M-V, 0.55 (23%) in ωB97M(2) and 0.35 (15%) in CCSD(T). So ωB97M-V missed our pass mark (0.5 eV and 15%). On the 26 reactions by which the slabs' methods were checked, the mean absolute error was 0.72 eV (21% of the mean size) in ωB97M-V, 0.85 (25%) in ωB97M(2) and 0.32 (9.4%) in CCSD(T). On the 3 that burn ligands, the mean absolute error was 1.68 eV (2.7% of the mean size) in ωB97M-V, 1.68 (2.7%) in ωB97M(2) and 0.32 (2.1%) in CCSD(T) (on the 1 that gave a value). No scored case had Rh or Ir.", "enthalpy_at_25_°C_eV": {"ωB97M-V": 13.46, "ωB97M(2)": 12.64}}}, "doses": [{"dose": "Ru(acac)3", "sum": "Ru(acac)3(g) → Ru(s) + 3 CHCC* + 6 CO(g) + 9 H2(g)", "steps": [{"step": "Ru(acac)3(g) → Ru(acac)3*", "rev-vdW-DF2": [-5.55, 0.0, 3.6, 3.6, 3.5], "r²SCAN+rVV10": [-6.45, 0.0, 3.6, 3.6, 3.5], "optB88-vdW": [-5.32, 0.0, 3.6, 3.6, 3.5], "RPBE": [-0.76, 0.0, 1.8, 0.2, -0.9]}, {"step": "Ru(acac)3* → Ru(CH3C(O)CHC(CH2)O)(acac)2* + H*", "rev-vdW-DF2": [-0.68, 0.08, 12.5, 12.6, 12.6], "r²SCAN+rVV10": [-0.75, 0.09, 12.4, 12.5, 12.5], "optB88-vdW": [-0.67, 0.11, 12.2, 12.3, 12.4], "RPBE": [-0.65, 0.13, 12.0, 12.1, 12.2], "bonds_at_the_saddle": "C–H 1.44 Å", "log10_prefactor": 13.3}, {"step": "Ru(CH3C(O)CHC(CH2)O)(acac)2* → Ru(acac)2* + CH3C(O)CHC(CH2)O*", "rev-vdW-DF2": [-0.72, 1.1, 2.3, 4.3, 5.7], "r²SCAN+rVV10": [-0.7, 1.15, 1.7, 3.9, 5.4], "optB88-vdW": [-0.5, 1.1, 2.3, 4.3, 5.7], "RPBE": [-0.28, 0.94, 4.0, 5.7, 7.0], "bonds_at_the_saddle": "Ru–O 2.45 Å", "log10_prefactor": 14.0}, {"step": "Ru(acac)2* → Ru(CH3C(O)CHC(CH2)O)(acac)* + H*", "rev-vdW-DF2": [-0.72, 0.08, 12.0, 12.0, 12.0], "r²SCAN+rVV10": [-0.94, 0.0, 13.0, 13.1, 13.1], "optB88-vdW": [-0.67, 0.16, 11.2, 11.3, 11.4], "RPBE": [-0.39, 0.41, 8.5, 9.1, 9.5], "bonds_at_the_saddle": "C–H 1.41 Å", "log10_prefactor": 12.7}, {"step": "Ru(CH3C(O)CHC(CH2)O)(acac)* → Ru(acac)* + CH3C(O)CHC(CH2)O*", "rev-vdW-DF2": [-0.5, 1.49, 0.1, 2.8, 4.7], "r²SCAN+rVV10": [-0.37, 1.6, -1.1, 1.8, 3.8], "optB88-vdW": [-0.53, 1.46, 0.3, 3.0, 4.9], "RPBE": [-0.89, 1.07, 4.5, 6.4, 7.8], "bonds_at_the_saddle": "Ru–O 2.93 Å", "log10_prefactor": 15.8}, {"step": "Ru(acac)* → Ru(CH3C(O)CHC(CH2)O)* + H*", "rev-vdW-DF2": [-0.56, 0.2, 11.9, 12.1, 12.2], "r²SCAN+rVV10": [-0.67, 0.14, 12.6, 12.7, 12.7], "optB88-vdW": [-0.4, 0.34, 10.5, 10.9, 11.2], "RPBE": [-0.41, 0.31, 10.8, 11.1, 11.4], "bonds_at_the_saddle": "C–H 1.49 Å", "log10_prefactor": 13.9}, {"step": "Ru(CH3C(O)CHC(CH2)O)* → Ru* + CH3C(O)CHC(CH2)O*", "rev-vdW-DF2": [-0.29, 0.74, 5.7, 7.0, 7.9], "r²SCAN+rVV10": [-0.27, 0.74, 5.7, 7.0, 7.9], "optB88-vdW": [-0.32, 0.74, 5.8, 7.1, 8.0], "RPBE": [-0.18, 0.8, 5.1, 6.5, 7.5], "bonds_at_the_saddle": "Ru–O 2.81 Å", "log10_prefactor": 13.5}, {"step": "CH3C(O)CHC(CH2)O* → CH2C(O)CHC(CH2)O* + H*", "times": "3", "rev-vdW-DF2": [-0.51, 0.26, 11.1, 11.4, 11.6], "r²SCAN+rVV10": [-0.65, 0.2, 11.8, 12.0, 12.1], "optB88-vdW": [-0.42, 0.36, 10.1, 10.6, 10.9], "RPBE": [-0.29, 0.44, 9.2, 9.8, 10.3], "bonds_at_the_saddle": "C–H 1.43 Å", "log10_prefactor": 13.7}, {"step": "CH2C(O)CHC(CH2)O* → CH2C(O)CHC(CH)O* + H*", "times": "3", "rev-vdW-DF2": [0.13, 0.85, 5.8, 7.1, 8.1], "r²SCAN+rVV10": [0.07, 0.87, 5.7, 7.0, 8.0], "optB88-vdW": [0.28, 0.98, 4.5, 6.0, 7.1], "RPBE": [0.34, 1.03, 3.9, 5.5, 6.7], "bonds_at_the_saddle": "C–H 1.60 Å", "log10_prefactor": 14.6}, {"step": "CH2C(O)CHC(CH)O* → CH2C(O)CHC(C)O* + H*", "times": "3", "rev-vdW-DF2": [-0.41, 0.46, 9.4, 10.2, 10.7], "r²SCAN+rVV10": [-0.53, 0.46, 9.4, 10.1, 10.6], "optB88-vdW": [-0.31, 0.49, 9.1, 9.9, 10.4], "RPBE": [-0.37, 0.21, 12.1, 12.3, 12.5], "bonds_at_the_saddle": "C–H 1.53 Å", "log10_prefactor": 14.2}, {"step": "CH2C(O)CHC(C)O* → CH2C(CH)O* + CCO*", "times": "3", "rev-vdW-DF2": [0.07, 1.1, 3.1, 5.1, 6.5], "r²SCAN+rVV10": [0.18, 1.29, 1.1, 3.4, 5.1], "optB88-vdW": [-0.02, 1.06, 3.5, 5.4, 6.8], "RPBE": [-0.39, 0.83, 6.0, 7.5, 8.6], "bonds_at_the_saddle": "C–C 2.11 Å", "log10_prefactor": 14.8}, {"step": "CH2C(CH)O* → CH2C(C)O* + H*", "times": "3", "rev-vdW-DF2": [-0.49, 0.4, 10.2, 10.8, 11.2], "r²SCAN+rVV10": [-0.64, 0.34, 10.8, 11.3, 11.6], "optB88-vdW": [-0.34, 0.51, 9.0, 9.8, 10.3], "RPBE": [-0.38, 0.38, 10.4, 11.0, 11.4], "bonds_at_the_saddle": "C–H 1.48 Å", "log10_prefactor": 14.3}, {"step": "CH2C(C)O* → CCO* + CH2*", "times": "3", "rev-vdW-DF2": [-0.26, 0.67, 7.8, 9.0, 9.8], "r²SCAN+rVV10": [-0.2, 0.8, 6.5, 7.8, 8.8], "optB88-vdW": [-0.26, 0.69, 7.6, 8.8, 9.6], "RPBE": [-0.56, 0.44, 10.3, 11.0, 11.5], "bonds_at_the_saddle": "C–C 1.96 Å", "log10_prefactor": 14.9}, {"step": "CCO* → CO* + C*", "times": "6", "rev-vdW-DF2": [-0.98, 0.49, 8.1, 8.9, 9.5], "r²SCAN+rVV10": [-1.14, 0.44, 8.6, 9.3, 9.8], "optB88-vdW": [-0.84, 0.61, 6.8, 7.8, 8.6], "RPBE": [-0.78, 0.59, 7.0, 8.0, 8.7], "bonds_at_the_saddle": "C–C 1.67 Å", "log10_prefactor": 13.2}, {"step": "CO* → CO(g)", "times": "6", "rev-vdW-DF2": [2.19, 2.19, -6.9, -2.9, -0.2], "r²SCAN+rVV10": [2.37, 2.37, -8.8, -4.5, -1.5], "optB88-vdW": [2.07, 2.07, -5.6, -1.8, 0.7], "RPBE": [1.63, 1.63, -0.9, 2.0, 4.0], "log10_prefactor": 16.3}, {"step": "CH2* → CH* + H*", "times": "3", "rev-vdW-DF2": [-0.92, 0.11, 12.5, 12.6, 12.7], "r²SCAN+rVV10": [-1.02, 0.1, 12.6, 12.7, 12.8], "optB88-vdW": [-0.86, 0.16, 12.0, 12.2, 12.3], "RPBE": [-0.84, 0.17, 11.9, 12.1, 12.2], "bonds_at_the_saddle": "C–H 1.45 Å", "log10_prefactor": 13.6}, {"step": "CH* + C* → CHC*", "times": "3", "rev-vdW-DF2": [1.05, 1.58, -3.8, -0.8, 1.3], "r²SCAN+rVV10": [1.2, 1.72, -5.2, -2.0, 0.2], "optB88-vdW": [0.97, 1.55, -3.5, -0.6, 1.4], "RPBE": [0.96, 1.52, -3.1, -0.3, 1.7], "bonds_at_the_saddle": "C–C 1.92 Å", "log10_prefactor": 13.1}, {"step": "CHC* + C* → CHCC*", "times": "3", "rev-vdW-DF2": [0.85, 1.76, -5.8, -2.5, -0.2], "r²SCAN+rVV10": [0.99, 1.86, -6.8, -3.3, -0.9], "optB88-vdW": [0.73, 1.76, -5.8, -2.5, -0.2], "RPBE": [0.79, 1.75, -5.6, -2.3, -0.1], "bonds_at_the_saddle": "C–C 1.82 Å", "log10_prefactor": 13.0}, {"step": "2 H* → H2*, with no saddle by assumption", "times": "9", "note": "Many starts of H2* fell apart as they relaxed on the learned potential PET-MAD, so the simulation lets it split and rejoin with no saddle, beside any path that has one. DFT didn't test that.", "reaction_energy_eV": {"rev-vdW-DF2": 0.81, "r²SCAN+rVV10": 0.92, "optB88-vdW": 0.74, "RPBE": 0.74}}, {"step": "H2* → H2(g)", "times": "9", "rev-vdW-DF2": [0.53, 0.53, 9.0, 9.9, 10.5], "r²SCAN+rVV10": [0.68, 0.68, 7.4, 8.6, 9.4], "optB88-vdW": [0.47, 0.47, 9.6, 10.4, 10.9], "RPBE": [0.32, 0.32, 11.3, 11.8, 12.1], "log10_prefactor": 14.6}, {"step": "Ru* → Ru(s)", "reaction_energy_eV": {"rev-vdW-DF2": -0.82, "r²SCAN+rVV10": -0.86, "optB88-vdW": -0.75, "RPBE": -0.7}}]}, {"dose": "N2H4", "sum": "9/2 N2H4(g) + 3 CHCC* → 9 HCN(g) + 6 H2(g)", "steps": [{"step": "N2H4(g) → N2H4*", "times": "9/2", "rev-vdW-DF2": [-1.83, 0.0, 5.2, 5.1, 5.1], "r²SCAN+rVV10": [-2.01, 0.0, 5.2, 5.1, 5.1], "optB88-vdW": [-1.8, 0.0, 5.2, 5.1, 5.1], "RPBE": [-0.96, 0.0, 5.2, 5.1, 5.1]}, {"step": "CHCC* → CHC* + C*", "times": "3", "rev-vdW-DF2": [-0.85, 0.91, 3.7, 5.3, 6.5], "r²SCAN+rVV10": [-0.99, 0.87, 4.2, 5.7, 6.8], "optB88-vdW": [-0.73, 1.04, 2.4, 4.3, 5.6], "RPBE": [-0.79, 0.96, 3.2, 4.9, 6.1], "bonds_at_the_saddle": "C–C 1.82 Å", "log10_prefactor": 13.4}, {"step": "N2H4* → 2 NH2*", "times": "9/2", "rev-vdW-DF2": [-2.09, 0.37, 10.0, 10.5, 10.9], "r²SCAN+rVV10": [-2.21, 0.44, 9.2, 9.9, 10.4], "optB88-vdW": [-2.13, 0.34, 10.2, 10.8, 11.1], "RPBE": [-2.0, 0.43, 9.3, 10.0, 10.5], "bonds_at_the_saddle": "N–N 1.82 Å", "log10_prefactor": 13.8}, {"step": "CHC* → CH* + C*", "times": "3", "rev-vdW-DF2": [-1.05, 0.52, 7.7, 8.6, 9.2], "r²SCAN+rVV10": [-1.2, 0.52, 7.7, 8.6, 9.2], "optB88-vdW": [-0.97, 0.58, 7.0, 8.1, 8.8], "RPBE": [-0.96, 0.55, 7.3, 8.3, 9.0], "bonds_at_the_saddle": "C–C 1.92 Å", "log10_prefactor": 13.2}, {"step": "NH2* → NH* + H*", "times": "9", "rev-vdW-DF2": [-0.64, 0.71, 7.3, 8.4, 9.1], "r²SCAN+rVV10": [-0.74, 0.71, 7.3, 8.3, 9.1], "optB88-vdW": [-0.54, 0.81, 6.3, 7.5, 8.4], "RPBE": [-0.46, 0.83, 6.0, 7.3, 8.2], "bonds_at_the_saddle": "N–H 1.40 Å", "log10_prefactor": 14.6}, {"step": "CH* → C* + H*", "times": "3", "rev-vdW-DF2": [-0.12, 0.9, 5.1, 6.6, 7.6], "r²SCAN+rVV10": [-0.23, 0.88, 5.3, 6.8, 7.8], "optB88-vdW": [-0.03, 1.01, 4.0, 5.7, 6.8], "RPBE": [-0.03, 0.97, 4.4, 6.0, 7.1], "bonds_at_the_saddle": "C–H 1.47 Å", "log10_prefactor": 14.5}, {"step": "NH* → H* + N*", "times": "9", "rev-vdW-DF2": [-0.03, 1.23, 1.7, 3.8, 5.2], "r²SCAN+rVV10": [-0.09, 1.28, 1.2, 3.3, 4.8], "optB88-vdW": [0.03, 1.25, 1.4, 3.5, 5.0], "RPBE": [-0.01, 1.16, 2.4, 4.4, 5.7], "bonds_at_the_saddle": "N–H 1.52 Å", "log10_prefactor": 14.5}, {"step": "C* + N* → CN*", "times": "9", "rev-vdW-DF2": [0.94, 2.12, -9.3, -5.4, -2.7], "r²SCAN+rVV10": [1.04, 2.25, -10.7, -6.6, -3.6], "optB88-vdW": [0.81, 2.11, -9.2, -5.3, -2.6], "RPBE": [0.79, 2.06, -8.7, -4.9, -2.2], "bonds_at_the_saddle": "C–N 1.76 Å", "log10_prefactor": 13.2}, {"step": "CN* + H* → HCN*", "times": "9", "rev-vdW-DF2": [0.34, 0.84, 4.1, 5.6, 6.8], "r²SCAN+rVV10": [0.49, 0.92, 3.2, 5.0, 6.2], "optB88-vdW": [0.28, 0.84, 4.1, 5.7, 6.8], "RPBE": [0.34, 0.85, 4.0, 5.6, 6.7], "bonds_at_the_saddle": "C–H 1.44 Å", "log10_prefactor": 13.0}, {"step": "HCN* → HCN(g)", "times": "9", "rev-vdW-DF2": [2.44, 2.44, -8.7, -4.2, -1.1], "r²SCAN+rVV10": [2.66, 2.66, -11.1, -6.2, -2.8], "optB88-vdW": [2.3, 2.3, -7.2, -3.0, 0.0], "RPBE": [1.6, 1.6, 0.3, 3.2, 5.2], "log10_prefactor": 17.2}, {"step": "2 H* → H2*, with no saddle by assumption", "times": "6", "values": "as above"}, {"step": "H2* → H2(g)", "times": "6", "values": "as above"}]}]}, "competing_reactions": {"fastest_steps_of_each_reactant_and_ligand": {"Ru(acac)3*": [{"step": "Ru(acac)3* → Ru(CH3C(O)CHC(CH2)O)(acac)2* + H*", "values": "as above"}, {"step": "Ru(acac)3* → Ru(acac)2* + acac*", "rev-vdW-DF2": [-0.85, 0.5, 7.7, 8.7, 9.4], "r²SCAN+rVV10": [-0.81, 0.67, 5.9, 7.3, 8.2], "optB88-vdW": [-0.61, 0.43, 8.5, 9.3, 9.9], "RPBE": [-0.41, 0.28, 10.1, 10.7, 11.1], "bonds_at_the_saddle": "Ru–O 2.78 Å", "log10_prefactor": 13.1}, {"step": "Ru(acac)3* + H* → Ru(acac)2* + Hacac*", "note": "Its top is the highest of several saddles.", "rev-vdW-DF2": [0.02, 1.47, -2.8, 0.0, 2.0], "r²SCAN+rVV10": [0.21, 1.73, -5.6, -2.3, 0.0], "optB88-vdW": [0.17, 1.42, -2.3, 0.4, 2.4], "RPBE": [0.31, 1.39, -2.0, 0.6, 2.5], "bonds_at_the_saddle": "Ru–O 2.03 Å, O–H 1.39 Å", "log10_prefactor": 12.9}, {"step": "Ru(acac)3* → Ru(acac)3(g)", "rev-vdW-DF2": [5.55, 5.55, -36.2, -25.6, -18.3], "r²SCAN+rVV10": [6.45, 6.45, -45.9, -33.6, -25.0], "optB88-vdW": [5.32, 5.32, -33.7, -23.6, -16.5], "RPBE": [0.76, 0.76, 13.0, 13.1, 13.1], "log10_prefactor": 23.1}], "N2H4*": [{"step": "N2H4* → 2 NH2*", "values": "as above"}, {"step": "N2H4* → NH2NH* + H*", "rev-vdW-DF2": [-0.89, 0.73, 7.2, 8.2, 8.9], "r²SCAN+rVV10": [-1.0, 0.77, 6.7, 7.8, 8.6], "optB88-vdW": [-0.81, 0.78, 6.6, 7.8, 8.5], "RPBE": [-0.71, 0.85, 5.9, 7.2, 8.1], "bonds_at_the_saddle": "N–H 1.46 Å", "log10_prefactor": 14.6}, {"step": "acac* + N2H4* → Hacac* + NH2NH*", "rev-vdW-DF2": [-0.02, 0.84, 4.2, 5.7, 6.8], "r²SCAN+rVV10": [0.02, 0.92, 3.4, 5.1, 6.2], "optB88-vdW": [-0.03, 0.75, 5.2, 6.6, 7.5], "RPBE": [0.01, 0.88, 3.8, 5.4, 6.5], "bonds_at_the_saddle": "N–H 1.77 Å, O–H 1.02 Å", "log10_prefactor": 13.1}, {"step": "N2H4* → N2H4(g)", "rev-vdW-DF2": [1.83, 1.83, -1.5, 1.7, 3.9], "r²SCAN+rVV10": [2.01, 2.01, -3.4, 0.1, 2.6], "optB88-vdW": [1.8, 1.8, -1.2, 2.0, 4.2], "RPBE": [0.96, 0.96, 7.7, 9.3, 10.4], "log10_prefactor": 17.8}], "acac*": [{"step": "acac* → CH3C(O)CHC(CH2)O* + H*", "rev-vdW-DF2": [-0.56, 0.14, 12.3, 12.4, 12.5], "r²SCAN+rVV10": [-0.64, 0.14, 12.3, 12.4, 12.5], "optB88-vdW": [-0.55, 0.17, 11.9, 12.1, 12.3], "RPBE": [-0.52, 0.17, 12.0, 12.2, 12.3], "bonds_at_the_saddle": "C–H 1.50 Å", "log10_prefactor": 13.7}, {"step": "acac* + N2H4* → Hacac* + NH2NH*", "values": "as above"}]}, "the_precursor_alone": {"about": "One dose and purge of the precursor on the clean face at 400 °C, in rev-vdW-DF2's simulation.", "gases_given_off_less_taken_up_per_nm2": {"H2(g)": 14, "CO(g)": 9.1, "Ru(acac)3(g)": -1.5, "CO2(g)": 0.1}, "left_on_each_nm2": {"CHCC*": 4.1, "C*": 0.94, "C2*": 0.34}, "one_of_its_routes": "Ru(acac)3(g) → Ru(s) + 3 CHCC* + 6 CO(g) + 9 H2(g)", "steps": [{"step": "Ru(acac)3(g) → Ru(acac)3*", "values": "as above"}, {"step": "Ru(acac)3* → Ru(CH3C(O)CHC(CH2)O)(acac)2* + H*", "values": "as above"}, {"step": "Ru(CH3C(O)CHC(CH2)O)(acac)2* → Ru(acac)2* + CH3C(O)CHC(CH2)O*", "values": "as above"}, {"step": "Ru(acac)2* → Ru(CH3C(O)CHC(CH2)O)(acac)* + H*", "values": "as above"}, {"step": "Ru(CH3C(O)CHC(CH2)O)(acac)* → Ru(acac)* + CH3C(O)CHC(CH2)O*", "values": "as above"}, {"step": "Ru(acac)* → Ru(CH3C(O)CHC(CH2)O)* + H*", "values": "as above"}, {"step": "Ru(CH3C(O)CHC(CH2)O)* → Ru* + CH3C(O)CHC(CH2)O*", "values": "as above"}, {"step": "CH3C(O)CHC(CH2)O* → CH2C(O)CHC(CH2)O* + H*", "times": "3", "values": "as above"}, {"step": "CH2C(O)CHC(CH2)O* → CH2C(O)CHC(CH)O* + H*", "times": "3", "values": "as above"}, {"step": "CH2C(O)CHC(CH)O* → CH2C(O)CHC(C)O* + H*", "times": "3", "values": "as above"}, {"step": "CH2C(O)CHC(C)O* → CH2C(CH)O* + CCO*", "times": "3", "values": "as above"}, {"step": "CH2C(CH)O* → CH2C(C)O* + H*", "times": "3", "values": "as above"}, {"step": "CH2C(C)O* → CCO* + CH2*", "times": "3", "values": "as above"}, {"step": "CCO* → CO* + C*", "times": "6", "values": "as above"}, {"step": "CO* → CO(g)", "times": "6", "values": "as above"}, {"step": "CH2* → CH* + H*", "times": "3", "values": "as above"}, {"step": "CH* + C* → CHC*", "times": "3", "values": "as above"}, {"step": "CHC* + C* → CHCC*", "times": "3", "values": "as above"}, {"step": "2 H* → H2*, with no saddle by assumption", "times": "9", "values": "as above"}, {"step": "H2* → H2(g)", "times": "9", "values": "as above"}, {"step": "Ru* → Ru(s)", "values": "as above"}]}, "by_thermodynamics": {"about": "Each reactant's most favourable overall reaction by itself or with the film, whatever its rate, among the calculated solids and this network's gases, by rev-vdW-DF2's free energy at 300 °C.", "Ru(acac)3": {"reaction": "Ru(acac)3(g) → Ru(s) + 27/4 C(s) + 3 CO2(g) + 21/4 CH4(g)", "electronic energy, and free energy at 200, 300 and 400 °C with each gas at 1 bar, in eV": {"rev-vdW-DF2": [-4.47, -9.47, -10.4, -11.32], "r²SCAN+rVV10": [-4.12, -9.11, -10.05, -10.97], "optB88-vdW": [-4.3, -9.3, -10.24, -11.15], "RPBE": [-5.27, -10.27, -11.2, -12.12]}, "agreement": "The functionals agree on the sign at 300 °C, where they differ by up to 1.15 eV, or 11% of its mean size."}, "N2H4": {"reaction": "N2H4(g) → 2 H2(g) + N2(g)", "electronic energy, and free energy at 200, 300 and 400 °C with each gas at 1 bar, in eV": {"rev-vdW-DF2": [-0.21, -1.88, -2.13, -2.38], "r²SCAN+rVV10": [-0.06, -1.73, -1.98, -2.23], "optB88-vdW": [-0.34, -2.0, -2.25, -2.51], "RPBE": [-0.4, -2.07, -2.32, -2.57]}, "agreement": "The functionals agree on the sign at 300 °C, where they differ by up to 0.34 eV, or 16% of its mean size."}}, "decomposition_in_the_gas": {"method": "Single points in Gaussian bases in our DFT code, on PBE0-D3(BJ) structures, for the single steps that a search with the learned potential OrbMol-v2 found likeliest. Saddles have transition-state theory's rates, and bonds that break without one a ceiling, from rejoining at every collision. The rates are for 10 Pa of the vapour in 100 Pa of N2, and are forward ones alone, so less is lost where the products rejoin. Surfaces, chains and routes of several steps aren't counted, and can be far faster. Against 5 measured rates of silanes' and aluminium alkyls' eliminations at high pressure, the rates were off by a mean factor of 18.1 in ωB97M-V, 19.8 in PBE0-D3(BJ) and 86.0 in r²SCAN-D4. As free-energy barriers, in ωB97M-V, 8 differences between them of over 0.2 eV (0.68 on average) were 29% off, and 100% had the right sign. So ωB97M-V missed our pass mark (tenfold, with differences under 50% off and 85% right in sign). No transition metal's rate was checked, nor the slowing at low pressure. These rates aren't in the simulation.", "Ru(acac)3": {"fastest_at_400_°C": "Ru(acac)3 → Ru(CH3C(O)CHCO)(acac)2 + CH3", "log10 of a ceiling on the calculated channels' forward rate per second at 200, 300 and 400 °C": {"ωB97M-V": [-11.2, -6.0, -2.2], "PBE0-D3(BJ)": [-10.8, -5.5, -1.7], "r²SCAN-D4": [-7.6, -3.1, 0.1], "ωB97M(2)": [-9.3, -4.5, -1.1]}}, "N2H4": {"fastest_at_400_°C": "N2H4 → 2 NH2", "doubts": ["The total lacks N2H4 → NHNH + H2, which has no rate but may be faster."], "log10 of a ceiling on the calculated channels' forward rate per second at 200, 300 and 400 °C": {"ωB97M-V": [-16.7, -11.6, -8.0], "PBE0-D3(BJ)": [-16.1, -11.1, -7.6], "r²SCAN-D4": [-13.5, -9.0, -5.9], "ωB97M(2)": [-16.8, -11.7, -8.1], "CCSD(T)": [-15.6, -10.7, -7.3]}}}}, "simulated_growth": {"about": "Simulated every 25 °C. Growth is the metal's atoms a nm² in the last cycle, and counts from 0.15. It's unlimited, as in chemical vapour deposition, if it's over 30 or if a dose of the precursor by itself still deposits over a quarter as much after 200 to 1,900 s of it, on the shared steps, which lack any traps or routes that this cycle's add. That deposit may then still be changing, by tenfold or more. What one reactant deposits otherwise is named at about that share, and etching is a net loss of the metal. Such rates assume an endless supply of gas. Self-limited growth needn't be saturated, since the cycle may clear the residues that stop a reactant by itself. A window is where growth is self-limited, the metal's share of the deposit is within 9 at.% of the film's, the precursor doesn't go on depositing with its residues, and no foreign solid is named. One is named only if it's favoured at the end of every dose (in unlimited growth, of the precursor's), among the elements and the incomplete set of compounds, nearly all binary, that were calculated. The face also has to hold over one atom a nm² of each of its foreign elements, even if only in whole ligands, so a solid may be favoured within a window too. Of several, the one that gains most for each of its atoms is named, though another may be more stable. All four functionals put every checked deposition from a halide, a carbonyl or RuO4 too far uphill, by about half of its enthalpy's mean size, so a lack of growth, or etching, may be false even where they agree.", "doubt": "As the precursor lands, a ligand already lets go of much of its hold on the metal, so its binding includes that, and its first barriers aren't those of the whole molecule. Whether a search finds such a form is partly chance, and can make similar precursors' binding differ by over 2 eV. The precursor's carbon has no sink in the model's main runs, so any that stays shuts the face, and limits the growth by assumption. A lack of deposition by the precursor alone, or a window's upper end, is therefore no sign that it's stable. In the other limit, if its carbon can also become graphite with no barrier, which may be too easy, the precursor alone first goes on depositing at 175 °C in rev-vdW-DF2. Only bare C atoms and chains become graphite, so any other fragments can jam the face, and delay that by over 100 K. Whether rev-vdW-DF2 has a window rests on which adsorbates are assumed to crowd each other.", "rev-vdW-DF2": {"outcomes": {"50 to 250 °C": "no growth of Ru, with solid C favoured", "275 to 300 °C": "self-limited growth, with solid C favoured", "325 to 650 °C": "self-limited growth"}, "°C": [100, 150, 200, 250, 300, 350, 400], "Ru in a cycle": [0, 0, 0, 0.016, 1.5, 1.2, 1.1], "Ru from the precursor alone, with no sink for its carbon": [0, 0.0075, 0.0053, 0, 0, 0, 0], "Ru from the precursor alone, if its residues can form solids, and its carbon graphite, with no barrier": [0, 0.069, 2.0, 38, 460, 3300, 20000], "C left in broken ligands by its first dose": [8.0, 9.6, 17, 16, 15, 15, 14], "at_250_°C_where_the_cycles_give_no_growth": {"left_on_each_nm2": {"N*": 8.6, "CHCC*": 5.1, "C*": 0.19}, "most_limiting_step": "C* + N* → CN*, in the dose and purge of N2H4. Its barrier on the bare face is 2.12 eV. Made ten times faster both ways, it raises the growth a few cycles later from 0.016 to 0.33, the most of 27 tried that pile up no residue. Over the last 20 of 200 more cycles the mean growth is 0.35 with that haste, and 0.016 without."}}, "r²SCAN+rVV10": {"outcomes": {"50 to 275 °C": "no growth of Ru, with solid C favoured", "300 to 325 °C": "self-limited growth, with solid C favoured", "350 to 650 °C": "self-limited growth"}, "°C": [100, 150, 200, 250, 300, 350, 400], "Ru in a cycle": [0, 0, 0, 0, 0.28, 1.5, 1.2], "Ru from the precursor alone, with no sink for its carbon": [0, 0, 0, 0, 0, 0, 0], "Ru from the precursor alone, if its residues can form solids, and its carbon graphite, with no barrier": [0, 0.0056, 0.33, 5.3, 81, 720, 4800], "C left in broken ligands by its first dose": [6.1, 9.1, 11, 17, 14, 16, 15], "at_275_°C_where_the_cycles_give_no_growth": {"left_on_each_nm2": {"N*": 8.6, "CHCC*": 5.2, "H*": 0.39, "C*": 0.086}, "most_limiting_step": "C* + N* → CN*, in the dose and purge of N2H4. Its barrier on the bare face is 2.25 eV. Made ten times faster both ways, it raises the growth a few cycles later from 0.008 to 0.23, the most of 26 tried that pile up no residue. Over the last 20 of 200 more cycles the mean growth is 0.28 with that haste, and 0.008 without."}}, "optB88-vdW": {"outcomes": {"50 to 275 °C": "no growth of Ru, with solid C favoured", "300 °C": "self-limited growth, with solid C favoured", "325 to 650 °C": "self-limited growth"}, "°C": [100, 150, 200, 250, 300, 350, 400], "Ru in a cycle": [0, 0, 0, 0, 0.6, 1.4, 1.3], "Ru from the precursor alone, with no sink for its carbon": [0, 0, 0.0063, 0, 0, 0, 0], "Ru from the precursor alone, if its residues can form solids, and its carbon graphite, with no barrier": [0, 0.14, 2.0, 29, 380, 1600, 7700], "C left in broken ligands by its first dose": [8.0, 10, 17, 16, 16, 15, 15], "at_275_°C_where_the_cycles_give_no_growth": {"left_on_each_nm2": {"N*": 7.9, "CHCC*": 5.1, "C*": 0.18}, "most_limiting_step": "C* + N* → CN*, in the dose and purge of N2H4. Its barrier on the bare face is 2.11 eV. Made ten times faster both ways, it raises the growth a few cycles later from 0.026 to 0.5, the most of 33 tried that pile up no residue. Over the last 20 of 200 more cycles the mean growth is 0.5 with that haste, and 0.026 without."}}, "RPBE": {"outcomes": {"50 °C": "no growth of Ru, with solid C favoured", "75 to 650 °C": "no growth of Ru"}, "°C": [100, 150, 200, 250, 300, 350, 400], "Ru in a cycle": [0, 0, 0, 0, 0, 0, 0], "Ru from the precursor alone, with no sink for its carbon": [0, 0, 0, 0, 0, 0, 0], "Ru from the precursor alone, if its residues can form solids, and its carbon graphite, with no barrier": [0, 0, 0, 0, 0, 0, 0], "C left in broken ligands by its first dose": [4.8, 2.5, 1.2, 1.2, 1.2, 1.2, 1.1], "at_400_°C_where_the_cycles_give_no_growth": {"left_on_each_nm2": {"N*": 4.1, "C*": 1.2}, "most_limiting_step": "HCN* → HCN(g), in the dose and purge of N2H4. Its barrier on the bare face is 1.60 eV. Made ten times faster both ways, it raises the growth a few cycles later from 0.00076 to 0.0039, the most of 38 tried that pile up no residue. Over the last 20 of 200 more cycles the mean growth is 0.004 with that haste, and 0.00076 without."}}, "rev-vdW-DF2, if every adsorbate crowds every other": {"50 °C": "no growth of Ru", "75 to 375 °C": "no growth of Ru, with solid C favoured", "400 °C": "self-limited growth, with solid C favoured", "425 to 650 °C": "self-limited growth"}}, "one_simulated_cycle": {"about": "Cycle 3 of rev-vdW-DF2's simulation at 375 °C, on each nm². Only the largest amounts are given.", "doses": [{"dose": "Ru(acac)3", "gases_given_off_less_taken_up": {"H2(g)": 10, "CO(g)": 7.0, "Ru(acac)3(g)": -1.2, "N2(g)": 0.36, "HCN(g)": 0.1}, "left_after_its_purge": {"N*": 4.8, "CHCC*": 4.4, "C*": 0.72, "C2*": 0.23}}, {"dose": "N2H4", "gases_given_off_less_taken_up": {"H2(g)": 39000, "N2H4(g)": -20000, "N2(g)": 20000, "HCN(g)": 10}, "left_after_its_purge": {"N*": 5.6, "C*": 3.9}}]}, "simulated_window_up_to_400_°C": {"rev-vdW-DF2": "325 to 400 °C", "r²SCAN+rVV10": "350 to 400 °C", "optB88-vdW": "325 to 400 °C", "RPBE": "none", "agreement": "The functionals disagree on whether there is one.", "rev-vdW-DF2, if every adsorbate crowds every other": "none", "what the precursor's own deposition leaves of each window if its carbon can also become graphite with no barrier": {"rev-vdW-DF2": "none", "r²SCAN+rVV10": "none", "optB88-vdW": "none"}, "caveat": "Within rev-vdW-DF2's window, a long dose of the precursor by itself favours solid C. It might go on decomposing on that solid, which the model can't show, so a real window may end far lower.", "solids_within_a_cycle": "At 375 °C rev-vdW-DF2 favours solid C after Ru(acac)3, by 0.62 eV an atom. The model keeps such atoms on top, for another dose to remove, so a real film may be less pure, or that solid.", "self-limited growth, without the window's other conditions": {"rev-vdW-DF2": "275 to 400 °C", "r²SCAN+rVV10": "300 to 400 °C", "optB88-vdW": "300 to 400 °C", "RPBE": "none"}}}